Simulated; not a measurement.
{"formula": "K3NbSe4", "space_group": "Pnma", "property": "point defect", "of": {"defect": "W on Nb's site"}, "method": {"name": "DD-RSH-CAM supercell at one k-point, with the atoms held where r²SCAN+rVV10 left them after a search in PBEsol, and corrected for its size", "program": "VASP 6.6.1, with our DFT code for the band gap and the permittivities, and pydefect 0.10.1 for the correction", "known_error": "Seventeen donors' levels were 0.19 eV from measured ones on average, but the six deeper than 0.1 eV were 0.4 off and the worst 1.7."}, "notes": ["Charges from +1 to −1 were calculated, in a supercell of 64 atoms whose images lie 13.6 Å apart. There, at one mean-value k-point, away from Γ, VASP relaxed eleven defect structures with PBEsol, and then, with r²SCAN+rVV10, the best at each charge that the defect held. A relaxation stops, often at its first step in the second functional, once it is predicted to gain under 4 meV more in the first or 8 meV in the second, and that gain is counted. One that runs out of steps may have up to 50 meV left. The size correction (after Kumagai and Oba) uses a static permittivity of 6.9 to 10.8 by axis.", "Where W has a partly filled d or f shell, its levels are less sure, since its structures and spins come from semilocal functionals, and a hybrid too can misplace such a shell.", "Each charge's spin was chosen at a k-point that splits degenerate levels, and in PBEsol unless another came close there, so a higher one may be the true one. Only the nearest neighbours are listed, so longer bonds may be left out.", "Spin–orbit coupling is left out, though it is strong in the 5d shell of W, so any level or spin that involves that shell is less sure.", "The remaining notes are on the crystal's structure and ground state.", "The gap in r²SCAN+rVV10 is typically 20 to 30% too narrow, by our tests."], "structure": {"cell": {"a": 9.597, "b": 11.005, "c": 9.659}, "sites": [["K", "4c", 0.1298, 0.25, 0.0886], ["K", "8d", 0.0562, 0.5457, 0.2923], ["Nb", "4c", 0.2122, 0.25, 0.5156], ["Se", "4c", 0.19, 0.25, 0.7624], ["Se", "4c", 0.4824, 0.25, 0.0848], ["Se", "8d", 0.1657, 0.5698, 0.9479]], "relaxed_in": "r²SCAN+rVV10", "starting_structure": "a calculated one from the Materials Project"}, "values": {"host_band_gap_eV": 3.59, "stable_charges": [1, 0, -1], "transition_levels": [{"charges": "+1/0", "above_valence_band_eV": 1.98, "below_conduction_band_eV": 1.61}, {"charges": "0/-1", "above_valence_band_eV": 2.9, "below_conduction_band_eV": 0.69}]}, "ground_state": {"method": "r²SCAN+rVV10", "program": "our DFT code", "energy_above_hull_meV_per_atom": 0, "magnetic_order": "none"}, "notes_on_the_results": {"notes": ["VASP then ran DD-RSH-CAM on three of the defect's structures and on the perfect cell, with the atoms held. Those are the states that were stable in r²SCAN or might become so, with any other spin that lay lowest in PBEsol but that neither of the two could hold, and the hybrid hasn't tested any other charge. The valence-band top is the perfect cell's highest level, moved by r²SCAN's step from its k-point to the true top, and the gap of 3.6 eV is DD-RSH-CAM's by our DFT code. DD-RSH-CAM's share of exact exchange falls from 100% at short range to 24% at long range, which is the inverse of the crystal's electronic permittivity, and is half way between at 0.4 Å. Where a band edge is made of d levels whose shell isn't full, DD-RSH-CAM's gap can be far too wide: by 1 to 3 eV in the monoxides from MnO to NiO (Liu et al., 2020, J. Phys.: Condens. Matter 32, 015502). In our tests it is 0.7 eV too wide in TiO₂, whose shell is empty, and in LiCoO₂, whose cobalt has no moment, it is 6.5 eV where HSE06 gives 4.2.", "As the Fermi level rises through the gap, the defect's charge goes from +1 to 0, then −1. (+1/0) lies 1.98 eV above the valence-band top and 1.61 eV below the conduction-band bottom. (0/−1) lies 2.90 eV above the valence-band top and 0.69 eV below the conduction-band bottom.", "Counting from the valence-band top, the study from r²SCAN+rVV10's energies, in HSE06's gap of 2.7 eV, has (+1/0) at 1.65 eV; (0/−1) at 2.40 eV. That puts (+1/0) 1.01 eV and (0/−1) 0.25 eV below HSE06's conduction-band bottom.", "At a charge of +1, it has 4 Se at 2.32 Å, where Nb had 4 Se at 2.40 Å. At a charge of 0, with one unpaired electron and 93% of the atoms' spin on one W, it has 4 Se at 2.35 Å, where Nb had 4 Se at 2.40 Å. At a charge of −1, with two unpaired electrons and 91% of the atoms' spin on one W, it has 4 Se at 2.39 Å, where Nb had 4 Se at 2.40 Å."]}, "run_times": {"this_property": ["Our DFT code, r²SCAN DFPT permittivity and Born charges with their ground state (32 atoms, 3×3×3 k-mesh, further k-points of its own for the field's response): 2.6 min on 16 vCPUs (Intel Xeon).", "Our DFT code, RPA@r²SCAN dielectric matrix at one q-point with its ground state (32 atoms, 1 k-point, 4,256 empty bands, 100 eV screening cutoff): 6.0 min on 16 vCPUs (Intel Xeon).", "Our DFT code, DD-RSH-CAM single point (32 atoms, 4 k-points): 2.7 min on 32 vCPUs (AMD EPYC).", "Our DFT code, r²SCAN single point (32 atoms, 8 k-points): 24 s on 4 vCPUs (AMD EPYC).", "Our DFT code, r²SCAN single point (32 atoms, 36 k-points): 13 s on 16 vCPUs (AMD EPYC).", "Our DFT code, r²SCAN single point with band energies, 2 runs (32 atoms): 9 s (3×3×3 k-mesh, bands at 4 k-points) and 27 s (8 k-points, bands at 46 k-points) on 16 vCPUs (AMD EPYC).", "Our DFT code, r²SCAN single point with band energies (32 atoms, 8 k-points, bands at 4 k-points): 27 s on 4 vCPUs (AMD EPYC).", "Our DFT code, HSE06 single point (32 atoms, 4 k-points): 3.0 min on 32 vCPUs (Intel Xeon).", "Our DFT code, r²SCAN DFPT Γ-point phonons, permittivity and Born charges with their ground state (32 atoms, 3×3×3 k-mesh, further k-points of its own for the field's response): 7.2 min on 16 vCPUs (Intel Xeon).", "pydefect, finite-size charge corrections, 13 runs: 2 to 4 s each on 4 vCPUs (AMD EPYC), summing to 39 s.", "Its runs, timed or not, include those on the perfect crystal, and the semilocal search for the defect's structures."]}}